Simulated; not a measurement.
{"formula": "Eu2MnH6", "space_group": "Fm-3m", "property": "magnetic ground state among collinear orders", "method": {"name": "r²SCAN", "program": "dft", "known_error": "On insulators without a U in our tests, it told rightly whether a magnet has a net moment or is an antiferromagnet in 124 of 135, missed measured ordered moments by 0.4 μB on average, and gave an order to 9 of 22 that really have none. Its competing phases and elements may have used any of our builds. Put on one zero, their energies agreed within 0.13 meV per atom in nine of ten, but about one magnetic run in fifty ended in another state."}, "notes": ["The moments are spins alone, and a site's is that within a sphere whose radius is about 0.4 of its atom's shortest bond.", "r²SCAN can make the volume of a compound of divalent Eu 5% too small.", "r²SCAN puts europium's filled 4f states too high, so the real gap may be much wider than r²SCAN's."], "caution": "Some of these results are doubtful; see the notes after them.", "structure": {"cell": {"a": 7.296}, "sites": [["Eu", "8c", 0.25, 0.25, 0.25], ["Mn", "4a", 0, 0, 0], ["H", "24e", 0.2288, 0, 0]], "relaxed_in": "r²SCAN", "starting_structure": "a calculated one, made by putting other elements into a structure from the Materials Project or the Crystallography Open Database and relaxing it with the learned potential PET-OMat"}, "values": {"magnetic_order": "antiferromagnetic", "kind_of_order_is_decided_in_this_method": true, "net_moment_μB_per_formula_unit": 0.0, "site_moments_μB": {"Eu": [6.66, -6.66], "Mn": [0.69, -0.69]}, "list_of_orders": [{"order": "Eu opposed to Mn (spins opposed in none of the Mn–Mn pairs at 5.13 Å, none of the Eu–Eu pairs at 3.63 Å and all of the Eu–Mn pairs at 3.14 Å)", "energy_meV_per_magnetic_atom": 0}, {"order": "the ground state's order (spins opposed in half of the Mn–Mn pairs at 5.13 Å, half of the Eu–Eu pairs at 3.63 Å and 3/4 of the Eu–Mn pairs at 3.14 Å)", "energy_meV_per_magnetic_atom": 1.6}, {"order": "spins opposed in 2/3 of the Mn–Mn pairs at 5.13 Å, 2/3 of the Eu–Eu pairs at 3.63 Å and half of the Eu–Mn pairs at 3.14 Å", "energy_meV_per_magnetic_atom": 25}]}, "ground_state": {"method": "r²SCAN", "program": "dft", "energy_above_hull_meV_per_atom": 0}, "notes_on_the_results": {"notes": ["By their coarse meshes of k-points, the list's energies can be several meV off.", "Mn spins are opposed in half of the Mn–Mn pairs at 5.16 Å and in all at 7.30 Å. Eu spins are opposed in half of the Eu–Eu pairs at 3.65 Å and in half at 5.16 Å. The spins form alternating (111) layers, 1.1 to 2.1 Å apart.", "This is the lowest state found from 12 collinear starts. The list's distances and energies, per Eu or Mn atom, are from rougher runs with fewer k-points, on the structure relaxed from parallel spins. With the two compared states relaxed and with the full k-points, this state lies 2.0 meV per Eu or Mn atom below the state that parallel spins led to. The order that is lowest in the list ends 2.0 meV per Eu or Mn atom above this one. Some spins of a parallel start turned over by themselves, so there is no relaxed parallel state to compare with. The list leaves out further states, from +32 up.", "In its magnetic order, a distortion strains the crystal by up to 0.3% and shifts atoms by up to 0.02 Å, which is averaged out in the structure that is given. Before that averaging, Eu has 12 H (3 at 2.56, 6 at 2.58 and 3 at 2.61 Å)."]}}